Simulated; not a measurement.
{"formula": "Tl3Ho2ScSe6", "space_group": "C2/m", "property": "relaxed structure and formation energy", "method": {"name": "r²SCAN+rVV10", "program": "our DFT code"}, "notes": ["A learned potential took the relaxation's first steps, and DFT finished it. No distortion of lower symmetry was looked for, except any that an order of spins or orbitals brings, so the crystal may be unstable against one.", "The values with spin–orbit coupling rest on a further run, with no atom moved. All the others leave it out. In our tests on six compounds, our DFT code and VASP differed by 0.01 eV per atom on average in the coupling's effect on the formation energy.", "The hull is built from a list of measured and predicted phases of these elements, in the same method. Most of those were relaxed by a learned potential and then loosely by DFT, which in a few left the potential's cell as it was.", "A label such as Tl1 counts that element's sites, in the structure's order.", "Our list of phases has no other structure of this formula, so none was compared.", "Ho is calculated as trivalent, with its 4f electrons held in the core, so their moment and levels are left out. Its PAW file is pslibrary's, regenerated with an added f projector that was set by agreement with VASP.", "Holding 4f in the core leaves false steps in formation energy from one lanthanide to the next. The energy above the hull mostly cancels these steps. A frozen 4f shell overstates the lanthanides' contraction. In our r²SCAN tests against measured cells, insulators' volumes were typically 2% too large with Pr or Nd and 1 to 2% too small with Dy to Tm, against 0.5% too large with Y, La or Lu.", "Without spin–orbit coupling, a narrow gap in r²SCAN+rVV10 of a compound of Sb, Te, Hg or Tl can be too wide as well as too narrow.", "Its values with spin–orbit coupling are our DFT code's without it, plus the changes that VASP finds in r²SCAN, since our DFT code can't add it with our PAW files that hold 4f electrons in the core."], "structure": {"cell": {"a": 7.018, "b": 12.149, "c": 8.032, "beta": 106.92}, "sites": [["Tl", "2a", 0, 0, 0], ["Tl", "4g", 0, 0.3301, 0], ["Ho", "4h", 0, 0.1663, 0.5], ["Sc", "2d", 0, 0.5, 0.5], ["Se", "4i", 0.2453, 0, 0.704], ["Se", "8j", 0.2282, 0.3388, 0.7006]], "relaxed_in": "r²SCAN+rVV10", "before_relaxation": {"source": "a calculated one from the Alexandria database", "space_group": "C2/m", "cell": {"a": 7.115, "b": 12.315, "c": 8.114, "beta": 107}, "sites": [["Tl", "2a", 0, 0, 0], ["Tl", "4g", 0, 0.3304, 0], ["Ho", "4h", 0, 0.1664, 0.5], ["Sc", "2d", 0, 0.5, 0.5], ["Se", "4i", 0.245, 0, 0.7023], ["Se", "8j", 0.2275, 0.339, 0.6993]]}}, "values": {"formation_energy_eV_per_atom": -1.552, "energy_above_hull_meV_per_atom": 4, "band_gap_eV": 1.2, "gap_is_direct": false, "least_direct_gap_eV": 1.58, "density_g_per_cm3": 7.41, "volume_Å3_per_atom": 27.3, "magnetic_order_without_4f_moments": "none", "formation_energy_with_spin_orbit_eV_per_atom": -1.519, "band_gap_with_spin_orbit_eV": 1.12, "least_direct_gap_with_spin_orbit_eV": 1.42, "dimensions_of_bonding": 3, "is_polar": false, "nearest_neighbours_Å": {"Sc–Se": 2.74, "Ho–Se": 2.83, "Tl–Se": 3.25}, "neighbours": {"Tl1": "6 Se (4 at 3.25 and 2 at 3.32 Å) [TlSe₆ octahedron, angles 74 to 106°]", "Tl2": "6 Se (4 at 3.26 and 2 at 3.31 Å) [TlSe₆ octahedron, angles 74 to 105°]", "Ho": "6 Se (2 at 2.83 and 4 at 2.84 Å) [HoSe₆ octahedron, angles 85 to 93°]", "Sc": "6 Se (4 at 2.74 and 2 at 2.75 Å) [ScSe₆ octahedron]", "Se1": "1 Sc at 2.75 Å, 2 Ho at 2.84 Å and 3 Tl (2 at 3.26 and 1 at 3.32 Å)", "Se2": "1 Sc at 2.74 Å, 2 Ho at 2.83 and 2.84 Å and 3 Tl (1 at 3.25, 1 at 3.26 and 1 at 3.31 Å)"}, "lowest_mixture_of_other_formulas": [{"formula": "TlHoSe2", "space_group": "R-3m", "share_of_atoms": 0.667, "formation_energy_eV_per_atom": -1.606, "structure_is_from": "the Materials Project"}, {"formula": "TlScSe2", "space_group": "R-3m", "share_of_atoms": 0.333, "formation_energy_eV_per_atom": -1.457, "structure_is_from": "the Materials Project"}], "energy_above_that_mixture_meV_per_atom": 4}, "notes_on_the_results": {"notes": ["Through its 6 Se, each Tl shares edges with 6 Tl, 4 Ho and 2 Sc, and corners with 4 Ho and 2 Sc. Through its 6 Se, Ho shares edges with 6 Tl, 3 Ho and 3 Sc, and corners with 6 Tl. Through its 6 Se, Sc shares edges with 6 Tl and 6 Ho, and corners with 6 Tl.", "The formation energy is relative to hcp Tl, hcp Ho (taken without spin, though weak 5d moments would lower that metal by about 20 meV per atom in r²SCAN with 4f frozen), hcp Sc (ferromagnetic in r²SCAN+rVV10, unlike the real metal; the moments lower that metal by about 40 meV per Sc atom) and trigonal Se.", "No moments survive from a start with parallel spins.", "The band gap is indirect, from the zone-boundary point k = (0, 0, 0.5) to a point near k = (0.54, 0.38, −0.37). The least direct gap lies at the zone-boundary point k = (0, 0, 0.5). Here k is in the reciprocal axes of the conventional cell.", "In VASP's r²SCAN, the gap with spin–orbit coupling is 1.16 eV, against 1.24 eV without it."], "on_the_method": {"known_error": "On compounds with a large volume per atom in our tests, it missed measured formation enthalpies by 0.06 eV per atom and volumes by 1.7% on average. Its competing phases and elements may have used any of our builds. Put on one zero, their energies agreed within 0.13 meV per atom in nine of ten, but about one magnetic run in fifty ended in another state."}}, "run_times": {"relaxation_and_ground_state": ["The learned potential PET-OMat, first guess at the structure, which DFT may not use (12 atoms): 12 s on 4 vCPUs (AMD EPYC).", "Our DFT code, r²SCAN+rVV10 single point (12 atoms, 30 k-points, spin-polarised): 18 s on 4 vCPUs (Intel Xeon).", "Our DFT code, r²SCAN+rVV10 relaxation, 2 runs (12 atoms): 21 s (30 k-points, 5 steps) and 24 s (108 k-points, 3 steps) on 16 vCPUs (Intel Xeon).", "Our DFT code, r²SCAN+rVV10 single point with band energies, 2 runs (12 atoms, 30 k-points): 6 s (bands at 48 k-points) and 9 s (bands at 77 k-points) on 16 vCPUs.", "Our DFT code, r²SCAN+rVV10 single point with band energies (12 atoms, 30 k-points, bands at 17 k-points): 21 s on 4 vCPUs (Intel Xeon)."]}}